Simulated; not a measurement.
{"formula": "Sr2Sn2Bi", "space_group": "P4/mbm", "property": "band gap", "method": {"name": "HSE06, without phonons or spin–orbit coupling, but for the values that name the coupling", "program": "dft", "known_error": "In our tests HSE06 closed several narrow gaps, of up to 0.3 eV, and an optical one of 0.75 eV. A zero can also be false where the real crystal has a lower symmetry."}, "values": {"band_gap_eV": 0.0, "band_gap_with_spin_orbit_eV": 0.0}, "structure": {"cell": {"a": 8.265, "c": 4.84}, "sites": [["Sr", "4g", 0.1765, 0.6765, 0], ["Sn", "4h", 0.3777, 0.8777, 0.5], ["Bi", "2b", 0, 0, 0.5]], "relaxed_in": "r²SCAN+rVV10", "starting_structure": "a calculated one from the Alexandria database"}, "ground_state": {"method": "r²SCAN+rVV10", "program": "dft", "energy_above_hull_meV_per_atom": 57, "band_gap_eV": 0.0, "band_gap_with_spin_orbit_eV": 0.0, "magnetic_order": "none"}, "notes_on_the_results": {"notes": ["When HSE06 is made self-consistent with spin–orbit coupling, there is still no gap."]}, "run_times": {"this_property": ["HSE06 single point with band energies (10 atoms, 54 k-points, bands at 9 k-points): 28 s on 16 vCPUs (AMD EPYC).", "r²SCAN+SOC single point with band energies (10 atoms, 80 k-points, with a search for the band edges over many further k-points): 14 s on 16 vCPUs (AMD EPYC).", "HSE06+SOC single point with band energies (10 atoms, 54 k-points, bands at 2 k-points): 1.8 min on 32 vCPUs (AMD EPYC).", "r²SCAN single point, 2 runs (10 atoms): 7 s (24 k-points) and 21 s (252 k-points) on 4 vCPUs (AMD EPYC).", "r²SCAN single point with band energies (10 atoms, 128 k-points, bands at 98 k-points): 12 s on 16 vCPUs (AMD EPYC).", "Together these used 75 vCPU-minutes."]}}